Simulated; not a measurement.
{"formula": "CuFe2Rh3S8", "space_group": "R3m", "property": "orbital make-up of the electronic states", "method": {"name": "r²SCAN, with Löwdin's projections of the states", "program": "our DFT code", "known_error": "In our tests on 61 crystals, our DFT code and VASP agreed within 0.05 eV on a centre and 1 point on a share nine times in ten, but another choice of orbitals often changes a share by 10 to 60% of itself, and typically moves a centre by 0.1 eV, or by 0.3 for an early metal's d and 0.7 for a metal's p."}, "notes": ["Our DFT code projects the states on free atoms' orbitals, made orthogonal by Löwdin's method, and our own script averages over energy, so counts and shares are approximate.", "A shell's centre is the mean energy of the middle 80% of its filled states, over all its element's atoms, and its marks are the means around their 10% and 90% points. Its count includes its share of the bonds, so a formally empty shell has one too.", "Energies are from the valence-band top, and states are counted down to −12 eV, or −17 for S 3p. A shell may have gaps between its marks, so its centre is a mean and needn't be a level. Weight in a distant band can pull a mark far out, and the centre too.", "The shares of the highest filled and the lowest empty state are means over any states that are degenerate with them. Those within 0.3 eV can differ, since a flatter band nearby can outweigh that state.", "The rest of the states lies in shells that aren't named, such as most elements' outer s, or in no orbital, as between the atoms. Most metals' empty p shells aren't projected on, so their neighbours' counts and shares take in part of that weight.", "The remaining notes are on the crystal's structure and ground state.", "r²SCAN's large moments can open a gap in a chalcogenide or pnictide of Fe, Co or Ni that is really a metal, as FeSe is, though a real gap may also be over twice as wide.", "r²SCAN can choose the wrong magnetic order, or give one to a crystal that really has none."], "caution": "The crystal's structure or ground state is in some doubt; see the notes after the results.", "values": {"filled_shells": {"Cu 3d": {"electrons_per_atom": 9.6, "centre_eV": -2.5, "lower_mark_eV": -4.5, "upper_mark_eV": -1.1}, "Fe 3d": {"electrons_per_atom": 6.2, "centre_eV": -3.94, "lower_mark_eV": -5.7, "upper_mark_eV": -1.1}, "Rh 4d": {"electrons_per_atom": 7.8, "centre_eV": -2.95, "lower_mark_eV": -5.6, "upper_mark_eV": -1.0}, "S 3p": {"electrons_per_atom": 4.6, "centre_eV": -3.97, "lower_mark_eV": -6.2, "upper_mark_eV": -1.1}}, "shares_within_0.3_eV_of_the_valence_band_top_percent": {"S 3p": 46, "Fe 3d": 26, "Rh 4d": 17, "Cu 3d": 8, "the rest": 4}, "shares_within_0.3_eV_of_the_conduction_band_bottom_percent": {"Fe 3d": 56, "S 3p": 23, "Rh 4d": 14, "Cu 3d": 2, "the rest": 6}, "shares_of_the_highest_filled_state_percent": {"Fe 3d": 55, "S 3p": 31, "Cu 3d": 6, "Rh 4d": 5, "the rest": 3}, "shares_of_the_lowest_empty_state_percent": {"Rh 4d": 33, "S 3p": 28, "Fe 3d": 25, "Cu 3d": 2, "the rest": 12}}, "structure": {"cell": {"a": 7.048, "c": 16.638}, "sites": [["Cu", "3a", 0, 0, 0], ["Fe", "3a", 0, 0, 0.2424], ["Fe", "3a", 0, 0, 0.6398], ["Rh", "9b", 0.168, 0.832, 0.4563], ["S", "3a", 0, 0, 0.3821], ["S", "3a", 0, 0, 0.8636], ["S", "9b", 0.1601, 0.8399, 0.7129], ["S", "9b", 0.1785, 0.8215, 0.205]], "relaxed_in": "r²SCAN", "starting_structure": "a calculated one from the Alexandria database"}, "ground_state": {"method": "r²SCAN", "program": "our DFT code", "energy_above_hull_meV_per_atom": 11, "magnetic_order": "ferrimagnetic"}, "notes_on_the_results": {"notes": ["The remaining notes are on the crystal's structure and ground state.", "The crystal's relaxation moved far from the starting structure."]}, "run_times": {"this_property": ["Our DFT code, r²SCAN single point with density of states (14 atoms, 5×5×5 k-mesh, 10×10×10 k-mesh for the density of states, spin-polarised): 83 s on 16 vCPUs (AMD EPYC)."]}}